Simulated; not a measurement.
{"formula": "AgInSe2", "space_group": "Pna2_1", "property": "Seebeck coefficient against doping and temperature", "of": {"carriers": "holes"}, "method": {"name": "Boltzmann equation at a constant relaxation time, on HSE06's bands with spin–orbit coupling, as our own script fitted them to its levels and r²SCAN's", "program": "The DFT code and BoltzTraP2 26.3.1", "known_error": "In our tests on 16 doped crystals with gaps under 1 eV in r²SCAN, it missed 66 measured coefficients by 20 μV/K in the median, and nine in ten by under 70. Our checks add no k-points between the lines that a note describes, so a value can occasionally be off by several times what they show, above all where many bands cross near an edge, as in a supercell."}, "notes": ["Each mass is that of one parabolic band with as many holes and the same conductivity or Seebeck coefficient.", "The values without an axis are for grains of all orientations side by side.", "While one sign of carrier conducts, the coefficient depends on how the relaxation time changes with energy, and not on its length. The second set of values has scattering in proportion to the density of states, which in doped crystals missed measurements by more, nearly always falling short, and sometimes had the wrong sign.", "Doping only moves the Fermi level in the static crystal's bands, which is crude at 10²¹ per cm³. Phonon drag and polarons are left out, and whether the crystal can be so doped or so heated isn't calculated.", "The remaining notes are on the crystal's structure and ground state.", "r²SCAN+rVV10 puts Cu's and Ag's filled d levels too high, so such a compound's gap is typically 0.6 to 1.1 eV too narrow, and can close."], "caution": "Some of these results are doubtful; see the notes after them.", "values": {"net_doping_per_cm3": [1e+18, 1e+19, 1e+20, 1e+21], "seebeck_coefficient_microvolt_per_K": {"300 K": [457, 268, 126, 44], "600 K": [588, 392, 212, 86], "900 K": [634, 464, 274, 121]}, "seebeck_coefficient_with_scattering_by_density_of_states_microvolt_per_K": {"300 K": [363, 178, 61, 6], "600 K": [490, 296, 128, 23], "900 K": [null, 360, 182, 44]}, "seebeck_coefficient_by_axis_microvolt_per_K": {"a": {"300 K": [428, 240, 106, 40], "600 K": [562, 366, 193, 78], "900 K": [619, 443, 256, 111]}, "b": {"300 K": [491, 300, 138, 43], "600 K": [606, 408, 222, 83], "900 K": [638, 471, 279, 117]}, "c": {"300 K": [498, 307, 144, 49], "600 K": [615, 418, 230, 96], "900 K": [651, 484, 292, 133]}}, "conductivity_over_relaxation_time_1e18_per_ohm_m_s": {"300 K": [0.039, 0.37, 3.0, 22], "600 K": [0.029, 0.29, 2.7, 21], "900 K": [0.026, 0.25, 2.4, 20]}, "conductivity_over_relaxation_time_by_axis_1e18_per_ohm_m_s": {"a": {"300 K": [0.066, 0.61, 3.9, 24], "600 K": [0.04, 0.39, 3.4, 23], "900 K": [0.031, 0.31, 2.8, 21]}, "b": {"300 K": [0.025, 0.25, 2.4, 20], "600 K": [0.023, 0.23, 2.3, 19], "900 K": [0.022, 0.21, 2.1, 17]}, "c": {"300 K": [0.025, 0.25, 2.5, 23], "600 K": [0.025, 0.25, 2.5, 22], "900 K": [0.024, 0.23, 2.3, 21]}}, "undoped_seebeck_coefficient_microvolt_per_K": {"600 K": -664, "900 K": -453}, "undoped_seebeck_coefficient_with_scattering_by_density_of_states_microvolt_per_K": {"600 K": -834, "900 K": -550}, "undoped_seebeck_coefficient_by_axis_microvolt_per_K": {"a": {"600 K": -587, "900 K": -417}, "b": {"600 K": -699, "900 K": -470}, "c": {"600 K": -709, "900 K": -471}}, "undoped_conductivity_over_relaxation_time_1e18_per_ohm_m_s": {"600 K": 0.00023, "900 K": 0.011}, "undoped_conductivity_over_relaxation_time_by_axis_1e18_per_ohm_m_s": {"a": {"600 K": 0.00023, "900 K": 0.011}, "b": {"600 K": 0.00021, "900 K": 0.01}, "c": {"600 K": 0.00024, "900 K": 0.011}}, "undoped_carriers_of_each_sign_per_cm3": {"600 K": 880000000000000.0, "900 K": 4.6e+16}, "fermi_level_below_the_valence_band_top_eV": {"300 K": [-0.07, -0.01, 0.08, 0.29], "600 K": [-0.21, -0.09, 0.04, 0.27], "900 K": [-0.38, -0.21, -0.02, 0.24]}, "conductivity_mass_in_electron_masses": {"300 K": [0.73, 0.77, 0.95, 1.3], "600 K": [0.96, 0.97, 1.0, 1.3], "900 K": [1.1, 1.1, 1.2, 1.4]}, "seebeck_mass_in_electron_masses": {"300 K": [0.75, 0.79, 1.0, 1.5], "600 K": [1.0, 1.1, 1.2, 1.5], "900 K": [1.2, 1.2, 1.3, 1.5]}, "highest_power_factor_over_relaxation_time_1e10_W_per_m_K2_s": {"300 K": 4.9, "600 K": 16, "900 K": 29}, "doping_at_that_power_factor_per_cm3": {"300 K": 2e+20, "600 K": 6e+20, "900 K": 8e+20}, "seebeck_coefficient_at_that_power_factor_microvolt_per_K": {"300 K": 94, "600 K": 106, "900 K": 131}, "with_a_coefficient_of_at_least_100_microvolt_per_K": {"highest_power_factor_over_relaxation_time_1e10_W_per_m_K2_s": {"300 K": 4.9}, "doping_at_that_power_factor_per_cm3": {"300 K": 2e+20}, "seebeck_coefficient_at_that_power_factor_microvolt_per_K": {"300 K": 101}}, "gap_of_these_bands_eV": 0.99}, "structure": {"cell": {"a": 7.324, "b": 8.603, "c": 7.016}, "sites": [["Ag", "4a", 0.092, 0.1224, 0], ["In", "4a", 0.0772, 0.6256, 0.0053], ["Se", "4a", 0.072, 0.626, 0.6342], ["Se", "4a", 0.0867, 0.1253, 0.6249]], "relaxed_in": "r²SCAN+rVV10", "starting_structure": "a calculated one from the Open Quantum Materials Database"}, "ground_state": {"method": "r²SCAN+rVV10", "program": "dft", "energy_above_hull_meV_per_atom": 0, "magnetic_order": "none"}, "notes_on_the_results": {"notes": ["The bands are r²SCAN's, corrected by a fit to HSE06's own levels at 35 k-points. Near the edges the fit misses a point that is left out of it by about 3 meV, on average.", "The bands have a gap of 0.99 eV, against a gap of 0.48 eV in r²SCAN with spin–orbit coupling. HSE06 was made self-consistent on a thin k-mesh, which can widen a narrow gap by about 0.05 eV.", "Within 0.3 eV of their top, the valence bands have maxima at Γ (one valley).", "The sums count the calculated bands' states within 1.2 eV of the band edges, with BoltzTraP2's limit on the Fermi function's argument (fd._FD_XMAX) set to 60. For the second set, our script finds the mean squared velocity at each energy in bins of 0.005 meV, on up to eight randomly shifted k-meshes.", "BoltzTraP2 interpolated the bands from 437 k-points that symmetry leaves distinct, and misses further points near the edges by about 1 meV. The crystal's lattice planes lie up to 8.6 Å apart, so each k-point near a band edge was put on a line of 12 across the zone, at right angles to those planes. As a check, the sums were repeated with lines of half as many, and with a Fourier series that is smoother from one line to the next, each time with other random shifts. That changes the given tables of Seebeck coefficients and conductivities by 4% or less, with a coefficient's size taken as at least 86 μV/K and at most 500. Any that it changes by over 5%, or doesn't give, is null, as is an axis's coefficient wherever its conductivity is. So is any mass or power factor that rests on one, or itself changes by over 10%, or whose best doping isn't settled.", "The undoped crystal's own electrons and holes change the coefficient by 10 μV/K or more up to 10¹⁸ per cm³ at 900 K, and the second set's often at heavier doping and lower temperature too. Those values hang on the gap, and on giving electrons and holes the same relaxation time.", "The undoped values hang on the gap, and the coefficient above all on the assumption that electrons and holes have the same relaxation time. At 600 and 900 K they hold only for a perfect crystal, since a real one's defects can outnumber so few carriers. At 300 K so few carriers cross the gap that they aren't given.", "The highest power factor is sought among the dopings of 10¹⁷ to 10²¹ per cm³ that give the coefficient the carriers' own sign, and leave the Fermi level within 0.5 eV of the gap. At 300 K its coefficient is under 100 μV/K in size, so the carriers' own conduction of heat would leave a poor thermoelectric."]}, "run_times": {"this_property": ["r²SCAN single point, 2 runs (16 atoms): 23 s (24 k-points) and 68 s (96 k-points) on 4 vCPUs (AMD EPYC).", "r²SCAN single point with band energies (16 atoms, 54 k-points, bands at 90 k-points): 39 s on 16 vCPUs (AMD EPYC).", "r²SCAN single point with band energies (16 atoms, 54 k-points, bands at 4 k-points): 43 s on 4 vCPUs (AMD EPYC).", "r²SCAN+SOC single point with band energies, 6 runs (16 atoms, 48 k-points): from 34 s (bands at 30 k-points) to 2.0 min (bands at 49 k-points) on 16 vCPUs, summing to 7.0 min.", "Gaussian-process model of a hybrid's correction to the bands, 3 runs: 1 to 2 s each on 4 vCPUs (AMD EPYC), summing to 5 s.", "HSE06+SOC single point with band energies, 5 runs (16 atoms, 8 k-points, bands at 6 k-points, light settings): 3.8 to 8.3 min each on 32 vCPUs (Intel Xeon), summing to 29 min.", "r²SCAN+SOC single point with band energies, 6 runs (16 atoms, 48 k-points): from 1.8 min to 3.4 min (both of those: bands at 55 k-points) on 16 vCPUs (Intel Xeon), summing to 14 min.", "BoltzTraP2, band interpolation and Boltzmann transport, 3 runs (16 atoms, 16 bands): from 11 s to 18 s (both of those: 437 irreducible k-points) on 4 vCPUs (AMD EPYC), summing to 45 s.", "BoltzTraP2, band interpolation and search for valleys (16 atoms, 16 bands, 114 irreducible k-points): 5 s on 4 vCPUs (AMD EPYC).", "Together these used 21 vCPU-hours."]}}